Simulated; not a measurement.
{"fragment": "cyclo[C(CH3)N(CH3)SiN(CH3)]", "formula": "SiC4H9N2", "face": "Ni(111)", "about": "Part of a network of reactions for the thermal atomic layer deposition of Ni on itself. The slab was cut from the crystal at rev-vdW-DF2's lattice (a = 3.497 Å), and is 6.1 Å thick, with its lowest 50% of atoms held. It's a magnet in rev-vdW-DF2, with up to 0.7 μB on an atom, and the learned potentials that proposed its structures take no spin. In rev-vdW-DF2's tests of this slab with Cl, CO and an adatom, a finer k-mesh than the energies' moved an energy of adsorption by up to 0.01 eV (0.8%), a wider cell (where the site was the same) by 0.007 eV (0.4%), and more held layers by 0.01 eV (0.6%), where the percentages are of those energies' mean size. r²SCAN+rVV10 makes the clean slab a stronger magnet than rev-vdW-DF2 does (0.81 μB an atom against 0.65), and can stand apart on it: counted from CH₄ and H₂, it puts a C atom 0.48 eV higher, against at most 0.13 on the pure metals without spin.", "method": "Plane-wave PAW DFT. rev-vdW-DF2 made the structures and vibrations, from starts that learned potentials proposed, and r²SCAN+rVV10, optB88-vdW and RPBE are single points on those structures. optB88-vdW is close kin to rev-vdW-DF2, so their agreement shows little, and RPBE has no dispersion, so it binds large fragments too weakly. A star marks what is adsorbed. Each fragment is alone in its cell on a clean face, where a film that grows is crowded and rough. Energies are electronic, with no zero-point energy unless they say so. The slab is Ni64, with its lowest 32 atoms held, in a cell of 0.85 nm² by 22.5 Å, with a dipole correction. Its k-mesh is 2×2 shifted for structures and 3×3 shifted for energies, which are extrapolated from a Gaussian smearing of 0.2 eV. Each energy had a search for lower electronic states. rev-vdW-DF2's also tested for a magnet, and the other methods have spin only where it found one. Free molecules and solids were relaxed in rev-vdW-DF2 too, in cells and meshes of their own, and each method has one cutoff for them and the slab. Atoms count as bonded within 1.22 times the sum of their covalent radii plus 0.1 Å, and hollows of different stacking aren't told apart. Wavenumbers are with the slab held still, so by the reduced mass the stretch of a bond to one of its atoms is too low, by up to about half where that atom is much the lighter.", "search": "The learned potential PET-MAD relaxed 112 starts, which were made by docking it at random sites. It then tried 96 changes to the lowest. Another learned potential relaxed 144 more starts. DFT relaxed 4 of the proposed structures.", "known_errors": ["Against 9 binding energies of H, O and small molecules on Ru, Rh and Ir, derived from measurements, the mean absolute error was 0.33 eV (29% of the mean size) in rev-vdW-DF2, 0.49 (43%) in r²SCAN+rVV10, 0.33 (29%) in optB88-vdW and 0.29 (25%) in RPBE. In rev-vdW-DF2, all of them were too strong. RPBE's error is mostly that of NH₃ and two alkanes, which it binds too weakly or not at all. In rev-vdW-DF2, 7 differences between them of over 0.2 eV (0.61 on average) were 25% off, and 100% had the right sign. So rev-vdW-DF2 missed our pass mark (0.2 eV and 25%, with differences under 50% off and 85% right in sign). Trends between faces are barely tested. No measured case had a halogen, a precursor or a large ligand, or was on Mo or a compound.", "A random 75 early fragments were searched again, about three times as hard and from another seed. In rev-vdW-DF2 that found a state over 0.1 eV lower (3% of a mean formation energy) in 6 of them, by at most 0.8 eV. The larger ones among them had had about 50 to 65 starts on PET-MAD, where later ones have 112."], "first_starts_that_became_something_else_on_PET-MAD": {"SiN(C(CH3)(NCH3))(CH3)*": 47, "[CH3][N]1[Si]2[N]([CH3])[C]12[CH3]*": 17}, "formation_energy_eV": {"reaction": "4 CH4(g) + 2 NH3(g) + SiH4(g) → cyclo[C(CH3)N(CH3)SiN(CH3)]* + 8.5 H2(g)", "rev-vdW-DF2": 2.42, "r²SCAN+rVV10": 3.02, "optB88-vdW": 2.42, "RPBE": 5.33, "range": "2.91 eV, 88% of their mean size (0.60 eV without RPBE)", "signs": "agree"}, "in_rev-vdW-DF2": {"bonded": "C to 1 Ni; N to 1 Ni (×2); Si to 3 Ni", "bonds_to_the_slab_Å": {"C5–Ni(s)": [2.0], "N6–Ni(s)": [1.97], "Si11–Ni(s)": [2.22, 2.58, 2.58], "N12–Ni(s)": [1.97]}, "own_bonds_Å": {"C1–C5": 1.51, "C5–N6": 1.47, "N6–C7": 1.46, "N6–Si11": 1.88, "C5–N12": 1.47, "Si11–N12": 1.88, "N12–C13": 1.46}, "bader_charge_e": 0.01, "bader_charges_e": {"C1": 0.02, "C5": 0.47, "N6": -1.27, "C7": 0.32, "Si11": 1.24, "N12": -1.27, "C13": 0.32}, "work_function_eV": {"clean": 5.33, "with_it": 3.92}, "d_band_centre_of_the_bonded_atoms_when_clean_eV": -1.46, "moment_of_the_cell_μB": {"clean": 41.45, "with_it": 40.09}, "largest_move_of_a_slab_atom_Å": 0.19, "wavenumbers_cm-1": "77 94 109 174 186 196 236 244 251 286 297 302 312 327 418 427 553 557 622 706 804 1003 1014 1081 1088 1095 1127 1152 1152 1207 1342 1385 1390 1408 1412 1421 1425 1431 1437 2883 2890 2892 2953 2954 2997 2997 3001 3034", "poses_and_their_eV_above_it_on_the_structures_mesh": [["C to 1 Ni; N to 1 Ni (×2); Si to 3 Ni", 0.0], ["C to 1 Ni; N to 1 Ni (×2); Si to 3 Ni", 0.03], ["C to 1 Ni; N to 1 Ni (×2); Si to 3 Ni", 0.52]], "structure_Å": "C1 0.00 0.00 3.10; H2 -0.89 -0.64 3.00; H3 0.89 -0.64 3.00; H4 0.00 0.45 4.11; C5 0.00 1.06 2.03; N6 1.11 2.02 2.01; C7 2.31 1.77 2.82; H8 3.00 2.61 2.67; H9 2.05 1.69 3.89; H10 2.82 0.84 2.49; Si11 0.00 3.53 2.00; N12 -1.11 2.01 2.01; C13 -2.31 1.76 2.82; H14 -2.82 0.84 2.49; H15 -3.01 2.60 2.67; H16 -2.05 1.69 3.89; Ni(s) -0.01 0.27 0.19; Ni(s) 1.29 2.38 0.08; Ni(s) -0.01 4.60 0.06; Ni(s) -1.31 2.38 0.08"}, "run_times": ["a search for a fragment's poses with the learned potential PET-MAD (80 atoms): 656 s on 16 vCPUs (AMD EPYC).", "relaxations with a learned potential, and not DFT (80 atoms): 16 s on one shared H100.", "rev-vdW-DF2 relaxation of a slab, 5 runs (64 to 80 atoms): 78 to 691 s each on 16 vCPUs (AMD EPYC, Intel Xeon).", "rev-vdW-DF2 single point on a slab, with a search for lower electronic states, 3 runs (64 to 80 atoms): 145 to 202 s each on 16 vCPUs (AMD EPYC, Intel Xeon).", "r²SCAN+rVV10 single point on a slab, with a search for lower electronic states, 2 runs (64 to 80 atoms): 438 to 550 s each on 16 vCPUs (AMD EPYC, Intel Xeon).", "optB88-vdW single point on a slab, with a search for lower electronic states, 2 runs (64 to 80 atoms): 158 to 480 s each on 16 vCPUs (AMD EPYC, Intel Xeon).", "RPBE single point on a slab, with a search for lower electronic states, 2 runs (64 to 80 atoms): 259 to 316 s each on 16 vCPUs (Intel Xeon).", "rev-vdW-DF2 force constants of an adsorbate by finite differences in the DFT code, 3 runs (80 atoms): 755 to 1,209 s each on 16 vCPUs (AMD EPYC)."]}